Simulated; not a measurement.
{"formula": "FeSn3Te", "space_group": "Pm-3m", "property": "orbital make-up of the electronic states", "method": {"name": "r²SCAN+rVV10, with Löwdin's projections of the states", "program": "our DFT code", "known_error": "In our tests on 61 crystals, our DFT code and VASP agreed within 0.05 eV on a centre and 1 point on a share nine times in ten, but another choice of orbitals often changes a share by 10 to 60% of itself, and typically moves a centre by 0.1 eV, or by 0.3 for an early metal's d and 0.7 for a metal's p."}, "notes": ["Our DFT code projects the states on free atoms' orbitals, made orthogonal by Löwdin's method, and our own script averages over energy, so counts and shares are approximate.", "A shell's centre is the mean energy of the middle 80% of its filled states, over all its element's atoms, and its marks are the means around their 10% and 90% points. Its count includes its share of the bonds, so a formally empty shell has one too.", "Energies are from the valence-band top, and states are counted down to −12 eV, or −17 for Sn 5s, Sn 5p, Te 5s and Te 5p. A shell may have gaps between its marks, so its centre is a mean and needn't be a level. Weight in a distant band can pull a mark far out, and the centre too.", "The shares of the highest filled and the lowest empty state are means over any states that are degenerate with them. Those within 0.3 eV can differ, since a flatter band nearby can outweigh that state.", "The rest of the states lies in shells that aren't named, such as most elements' outer s, or in no orbital, as between the atoms. Most metals' empty p shells aren't projected on, so their neighbours' counts and shares take in part of that weight.", "These states are calculated without spin–orbit coupling, which would split Sn 5p and Te 5p, and could mix or swap the make-up of the band edges.", "The remaining notes are on the crystal's structure and ground state.", "r²SCAN puts the magnetic metals Cr, Fe and Co too low in energy beside many of their compounds, so this crystal's energy above the hull may be too high."], "caution": "The crystal's structure or ground state is in some doubt; see the notes after the results.", "values": {"filled_shells": {"Fe 3d": {"electrons_per_atom": 7.2, "centre_eV": -1.38, "lower_mark_eV": -3.1, "upper_mark_eV": -0.7}, "Sn 5s": {"electrons_per_atom": 1.6, "centre_eV": -6.85, "lower_mark_eV": -9.3, "upper_mark_eV": -2.7}, "Sn 5p": {"electrons_per_atom": 2.2, "centre_eV": null, "lower_mark_eV": null, "upper_mark_eV": -1.1}, "Te 5s": {"electrons_per_atom": 1.9, "centre_eV": -10.72, "lower_mark_eV": -11.7, "upper_mark_eV": -6.6}, "Te 5p": {"electrons_per_atom": 4.5, "centre_eV": -2.05, "lower_mark_eV": -5.2, "upper_mark_eV": -0.7}}, "shares_within_0.3_eV_of_the_valence_band_top_percent": {"Te 5p": 48, "Sn 5p": 38, "Fe 3d": 11, "Sn 5s": 1, "the rest": 2}, "shares_within_0.3_eV_of_the_conduction_band_bottom_percent": {"Sn 5p": 82, "Fe 3d": 7, "Te 5p": 3, "Sn 5s": 1, "the rest": 7}, "shares_of_the_highest_filled_state_percent": {"Te 5p": 52, "Sn 5p": 46, "the rest": 2}, "shares_of_the_lowest_empty_state_percent": {"Sn 5p": 94, "the rest": 6}}, "structure": {"cell": {"a": 4.952}, "sites": [["Fe", "1a", 0, 0, 0], ["Sn", "3d", 0.5, 0, 0], ["Te", "1b", 0.5, 0.5, 0.5]], "relaxed_in": "r²SCAN+rVV10", "starting_structure": "a calculated one from the Alexandria database"}, "ground_state": {"method": "r²SCAN+rVV10", "program": "our DFT code", "energy_above_hull_meV_per_atom": 182, "magnetic_order": "none"}, "notes_on_the_results": {"notes": ["Part of Sn 5p lies far down, among the s bands, which pull its lower mark down to −8.4 eV, and can pull its centre too, which comes out at −3.22 eV, so neither is given as a value.", "The remaining notes are on the crystal's structure and ground state.", "In r²SCAN+rVV10, a gap as narrow as this crystal's is often half the real one, or less."]}, "run_times": {"this_property": ["Our DFT code, r²SCAN+rVV10 single point with density of states (5 atoms, 6×6×6 k-mesh, 11×11×11 k-mesh for the density of states): 11 s on 4 vCPUs (AMD EPYC)."]}}